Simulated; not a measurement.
{"formula": "HgI", "space_group": "I4/mmm", "property": "electric field gradients and quadrupole couplings", "method": {"name": "r²SCAN+rVV10", "program": "dft", "known_error": "These runs use's own PAW data, which differ from the ground state's."}, "notes": ["The gradients are for atoms at rest. Vzz is the tensor's principal value of largest size. A coupling is the size of eQVzz/h, for the isotope's tabulated quadrupole moment Q (Stone, IAEA, INDC(NDS)-0833, 2021).", "Spin–orbit coupling is left out, which can move the gradients at and beside Hg and I. In our tests it moved some heavy elements' by next to nothing, and Bi's in Bi₂Se₃ by over half.", "We haven't compared a gradient at Hg with measurement, so the known error doesn't cover it."], "caution": "The crystal's structure or ground state is in some doubt; see the notes after the results.", "values": {"sites": {"Hg": {"Vzz_1e21_V_per_m2": -47.5, "asymmetry": 0.0, "Vzz_axis": "along c (along its bonds to Hg and I)", "isotope": "201Hg", "quadrupole_coupling_size_MHz": 445, "highest_NQR_line_MHz": 222}, "I": {"Vzz_1e21_V_per_m2": 43.9, "asymmetry": 0.0, "isotope": "127I", "quadrupole_coupling_size_MHz": 731, "highest_NQR_line_MHz": 219}}}, "structure": {"cell": {"a": 4.89, "c": 11.753}, "sites": [["Hg", "4e", 0, 0, 0.1111], ["I", "4e", 0, 0, 0.3467]], "relaxed_in": "r²SCAN+rVV10", "starting_structure": "a measured one from the Crystallography Open Database"}, "ground_state": {"method": "r²SCAN+rVV10", "program": "dft", "energy_above_hull_meV_per_atom": 0, "magnetic_order": "none"}, "notes_on_the_results": {"notes": ["The remaining notes are on the crystal's structure and ground state.", "In our tests on crystals of molecules, so narrow a gap in r²SCAN+rVV10 was typically 25 to 40% narrower than HSE06's, which may itself be too narrow."]}, "run_times": {"this_property": ["r²SCAN+rVV10 single point with electric field gradients (4 atoms, 256 k-points): 12 s on 4 vCPUs (Intel Xeon)."]}}